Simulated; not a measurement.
{"formula": "CaTiO3", "space_group": "Pm-3m", "property": "surface energy and band edges", "of": {"face": "(1 0 0)", "termination": "half a plane of TiO2, with CaO at 1.93 Å beneath it as cut"}, "method": {"name": "r²SCAN on a slab", "program": "dft"}, "notes": ["The cut leaves half of one plane on each side, and a face that ends in a whole plane can have very different values.", "The cut breaks 27.0 Ca–O (2.72 Å) and 13.5 Ti–O (1.93 Å) bonds per nm², for the two new faces together.", "The slab is bare and stoichiometric. A learned potential (PET-OMat) chose its cut and starting positions, from which r²SCAN relaxed it, with its middle held.", "The remaining notes are on the crystal's structure and ground state.", "The gap in r²SCAN is typically 20 to 30% too narrow, by our tests."], "caution": "Some of these results are doubtful; see the notes after them.", "structure": {"cell": {"a": 3.852}, "sites": [["Ca", "1a", 0, 0, 0], ["Ti", "1b", 0.5, 0.5, 0.5], ["O", "3c", 0, 0.5, 0.5]], "relaxed_in": "r²SCAN", "starting_structure": "a calculated one from the Materials Project", "slab": {"atoms": 60, "thickness_A": 23.1, "surface_cell": {"a": 3.85, "b": 7.7, "gamma": 90.0}}}, "values": {"surface_energy_J_per_m2": null, "ionisation_energy_eV": null, "electron_affinity_eV": null}, "ground_state": {"method": "r²SCAN", "program": "dft", "energy_above_hull_meV_per_atom": 66, "magnetic_order": "none"}, "notes_on_the_results": {"notes": ["More than 3.5 Å below the face, neighbouring atoms move 0.5 Å against each other as the slab relaxes, so it may no longer be a piece of this crystal. So its figures are unreliable, and none is given as a value.", "The remaining notes are on the crystal's structure and ground state.", "The crystal lies 66 meV per atom above another structure of this formula, a measured one (COD 1567488) in space group Pnma."], "on_the_method": {"known_error": "None applies, since it gives no value."}}, "run_times": {"this_property": ["The learned potential PET-OMat, first guess at the structure, which DFT may not use (5 atoms): 8 s on 4 vCPUs (AMD EPYC).", "The learned potential PET-OMat, screening and relaxations of candidate slabs, 3 runs (at most 128 atoms): from 84 s (1 face) to 3.4 min (7 faces) on 16 vCPUs (AMD EPYC), summing to 6.8 min.", "r²SCAN single point, 10 runs: from 6 s (5 atoms, 252 k-points) to 1.9 min (40 atoms, 18 k-points, cell with vacuum) on 4 vCPUs (Intel Xeon), summing to 7.3 min.", "r²SCAN single point, 7 runs (cell with vacuum): from 21 s (60 atoms, 9 k-points) to 60 s (90 atoms, 9 k-points) on 16 vCPUs (Intel Xeon), summing to 4.6 min.", "r²SCAN relaxation in a fixed cell (20 atoms, 25 k-points, cell with vacuum, 5 steps): 39 s on 4 vCPUs (Intel Xeon).", "r²SCAN relaxation in a fixed cell, 8 runs (cell with vacuum): from 17 s (30 atoms, 25 k-points, 6 steps) to 2.3 min (60 atoms, 15 k-points, 12 steps) on 16 vCPUs (Intel Xeon), summing to 8.9 min.", "r²SCAN single point with band energies, 5 runs (cell with vacuum): from 22 s (30 atoms, 36 k-points, bands at 23 k-points) to 2.3 min (90 atoms, 9 k-points, bands at 16 k-points) on 16 vCPUs (Intel Xeon), summing to 6.1 min.", "r²SCAN single point with band energies, 2 runs (5 atoms, bands at 1 k-point): 4 s (256 k-points) and 5 s (108 k-points) on 4 vCPUs (Intel Xeon).", "HSE06 single point (5 atoms, 256 k-points): 6 s on 16 vCPUs (AMD EPYC).", "HSE06 single point, 3 runs (cell with vacuum): from 41 s (20 atoms, 16 k-points) to 3.1 min (60 atoms, 4 k-points) on 16 vCPUs (Intel Xeon), summing to 5.0 min.", "r²SCAN relaxation in a fixed cell (40 atoms, 15 k-points, cell with vacuum, 7 steps): 2.5 min on 4 vCPUs (Intel Xeon Platinum 8488C).", "r²SCAN single point, 2 runs: 4 s (10 atoms, 126 k-points) and 67 s (40 atoms, 18 k-points, cell with vacuum) on 4 vCPUs (Intel Xeon 6975P-C).", "Together these used 9.2 vCPU-hours.", "These runs were for 5 cuts of its faces together."]}}